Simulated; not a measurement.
{"formula": "Pb2US4", "space_group": "Pbam", "property": "orbital make-up of the electronic states", "method": {"name": "r²SCAN+rVV10, with Löwdin's projections of the states", "program": "our DFT code", "known_error": "In our tests on 61 crystals, our DFT code and VASP agreed within 0.05 eV on a centre and 1 point on a share nine times in ten, but another choice of orbitals often changes a share by 10 to 60% of itself, and typically moves a centre by 0.1 eV, or by 0.3 for an early metal's d and 0.7 for a metal's p."}, "notes": ["Our DFT code projects the states on free atoms' orbitals, made orthogonal by Löwdin's method, and our own script averages over energy, so counts and shares are approximate.", "A shell's centre is the mean energy of the middle 80% of its filled states, over all its element's atoms, and its marks are the means around their 10% and 90% points. Its count includes its share of the bonds, so a formally empty shell has one too.", "Energies are from the valence-band top, and states are counted down to −12 eV, or −17 for Pb 6s, Pb 6p, U 6d and S 3p. A shell may have gaps between its marks, so its centre is a mean and needn't be a level. Weight in a distant band can pull a mark far out, and the centre too.", "In reality the 5f states of U are much changed by spin–orbit coupling and by correlation, which are left out, so their figures are only a rough guide.", "The shares of the highest filled and the lowest empty state are means over any states that are degenerate with them. Those within 0.3 eV can differ, since a flatter band nearby can outweigh that state.", "The rest of the states lies in shells that aren't named, such as most elements' outer s, or in no orbital, as between the atoms. Most metals' empty p shells aren't projected on, so their neighbours' counts and shares take in part of that weight.", "The d shell of U is wide enough to take in part of the neighbours' states, so its weight in the filled states can be too high.", "These states are calculated without spin–orbit coupling, which would split Pb 6p.", "The remaining notes are on the crystal's structure and ground state.", "A partly filled 5f shell has several states in r²SCAN, and a calculation can end in one that is up to 0.1 eV per atom above the lowest, with another gap and another ranking of the magnetic orders.", "The ground state's moments on uranium are the spins alone, without the orbital moments that spin–orbit coupling brings. The real moments on uranium, and their order, may be quite different, or they may vanish.", "r²SCAN puts the filled 5f levels of uranium too high and the empty ones too low, so the real gap may be much wider than r²SCAN's.", "The ground state's two gaps alone don't show whether spin–orbit coupling has inverted the bands.", "With spin–orbit coupling a gap in r²SCAN+rVV10 is usually too narrow, unless the bands are inverted, so it needn't be nearer the real one than the gap without.", "r²SCAN+rVV10 can choose the wrong magnetic order, or give one to a crystal that really has none."], "caution": "The crystal's structure or ground state is in some doubt; see the notes after the results.", "values": {"filled_shells": {"Pb 6s": {"electrons_per_atom": 1.9, "centre_eV": -7.58, "lower_mark_eV": -10.1, "upper_mark_eV": -2.0}, "Pb 6p": {"electrons_per_atom": 1.4, "centre_eV": null, "lower_mark_eV": null, "upper_mark_eV": -2.4}, "U 6d": {"electrons_per_atom": 2.3, "centre_eV": null, "lower_mark_eV": null, "upper_mark_eV": -2.1}, "U 5f": {"electrons_per_atom": 2.9, "centre_eV": -0.83, "lower_mark_eV": -2.6, "upper_mark_eV": -0.1}, "S 3p": {"electrons_per_atom": 4.6, "centre_eV": -2.94, "lower_mark_eV": -4.9, "upper_mark_eV": -1.7}}, "shares_within_0.3_eV_of_the_valence_band_top_percent": {"U 5f": 86, "S 3p": 9, "U 6d": 2, "Pb 6p": 1, "Pb 6s": 1, "the rest": 1}, "shares_within_0.3_eV_of_the_conduction_band_bottom_percent": {"U 5f": 81, "S 3p": 10, "Pb 6p": 5, "U 6d": 1, "the rest": 3}, "shares_of_the_highest_filled_state_percent": {"U 5f": 87, "S 3p": 12, "the rest": 1}, "shares_of_the_lowest_empty_state_percent": {"U 5f": 85, "S 3p": 9, "Pb 6p": 2, "the rest": 4}, "other_spins_edge_below_the_valence_band_top_eV": 0.83, "other_spins_edge_above_the_conduction_band_bottom_eV": 0.32, "top_and_bottom_have_opposite_spins": false}, "structure": {"cell": {"a": 7.285, "b": 12.284, "c": 4.144}, "sites": [["Pb", "4g", 0.1038, 0.3268, 0], ["U", "2b", 0, 0, 0.5], ["S", "4g", 0.2378, 0.0418, 0], ["S", "4h", 0.129, 0.7963, 0.5]], "relaxed_in": "r²SCAN+rVV10", "starting_structure": "a calculated one from the Alexandria database"}, "ground_state": {"method": "r²SCAN+rVV10", "program": "our DFT code", "energy_above_hull_meV_per_atom": 33, "magnetic_order": "ferromagnetic", "kind_of_order_is_decided_in_this_method": false}, "notes_on_the_results": {"notes": ["Part of Pb 6p lies far down, among the s bands, which pull its lower mark down to −12.8 eV, and can pull its centre too, which comes out at −4.82 eV, so neither is given as a value.", "Part of U 6d lies far down, among the s bands, which pull its lower mark down to −12.9 eV, and can pull its centre too, which comes out at −5.11 eV, so neither is given as a value.", "The remaining notes are on the crystal's structure and ground state.", "The magnetic order is undecided, since the lowest states are too close to rank with confidence.", "The gap depends on the order: in r²SCAN+rVV10 and on the same k-points, another state, with opposed spins and no net moment, has a gap that is 0.06 eV wider."]}, "run_times": {"this_property": ["Our DFT code, r²SCAN+rVV10 single point with density of states (14 atoms, 84 k-points, 560-point k-mesh for the density of states, spin-polarised): 3.4 min on 16 vCPUs (Intel Xeon)."]}}